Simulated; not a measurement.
{"formula": "VCoPt", "space_group": "Cmcm", "property": "plasma frequency and Fermi velocity", "method": {"name": "r²SCAN", "program": "The DFT code and BoltzTraP2 26.3.1", "known_error": "In our tests on 28 metals, its plasma frequencies missed the measured ones by 13% in the median and were mostly too high, most of all in the magnets Fe and FeSn, at 1.7 and 2.6 times the measured."}, "notes": ["BoltzTraP2 interpolated the bands from 1469 irreducible k-points. The sums over the Fermi surface are at 300 K, without spin–orbit coupling. The plasma frequency is Drude's, unscreened. All electrons are taken to have one mean free path λ, which isn't calculated. Correlations that make electrons heavier are left out.", "These are the figures of the magnetic order that is given, and can change much with that order.", "The remaining notes are on the crystal's structure and ground state.", "r²SCAN puts the magnetic metals Cr, Fe and Co too low in energy beside many of their compounds, so one that has been made can seem unstable, most of all where that element is among its competing phases.", "r²SCAN can give a metal moments that are too large, or that the real one lacks, and can choose the wrong order."], "structure": {"cell": {"a": 3.679, "b": 11.167, "c": 3.848}, "sites": [["V", "4c", 0, 0.0996, 0.25], ["Co", "4c", 0, 0.748, 0.25], ["Pt", "4c", 0, 0.4142, 0.25]], "relaxed_in": "r²SCAN", "starting_structure": "a calculated one from the Alexandria database"}, "values": {"plasma_frequency_eV": 3.41, "rms_fermi_velocity_1e5_m_per_s": 2.58, "resistivity_times_mean_free_path_1e-16_ohm_m2": 12.0, "lowest_plasma_frequency_eV": 1.81, "highest_plasma_frequency_eV": 4.46, "resistivity_times_mean_free_path_along_best_axis_1e-16_ohm_m2": 7.33, "resistivity_times_mean_free_path_along_worst_axis_1e-16_ohm_m2": 37.7}, "ground_state": {"method": "r²SCAN", "program": "dft", "energy_above_hull_meV_per_atom": 117, "magnetic_order": "antiferromagnetic"}, "notes_on_the_results": {"notes": ["The plasma frequency is 4.46 eV along a, 3.42 along c and 1.81 along b, with a root mean square of 3.41. On their own k-mesh, these sums have 0.88 states per eV and atom at the Fermi level.", "The resistivity times λ is 7.33 × 10⁻¹⁶ Ω m² along a, 11.5 along c and 37.7 along b, with a harmonic mean of 12.0."]}, "run_times": {"this_property": ["r²SCAN single point with band energies, 11 runs (12 atoms, 672 k-points, spin-polarised): from 21 s (bands at 90 k-points) to 51 s (bands at 320 k-points) on 16 vCPUs (AMD EPYC), summing to 6.8 min.", "BoltzTraP2, band interpolation and Boltzmann transport, 4 runs (12 atoms, 24 bands): from 5 s (90 irreducible k-points) to 17 s (1,469 irreducible k-points) on 4 vCPUs (Intel Xeon), summing to 36 s.", "Together these used 1.9 vCPU-hours."]}}